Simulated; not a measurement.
{"formula": "NbMn2", "space_group": "P6_3/mmc", "property": "magnetocrystalline anisotropy and orbital moments", "method": {"name": "r²SCAN with spin–orbit coupling, in the projected form, by second variation, summed by tetrahedra, without the spins' canting", "program": "dft", "known_error": "On 20 ferromagnetic metals in our tests, given their measured structures and orders, it had the measured easy direction for 16 and the anisotropy constant within a factor of two for 10, but another order can reverse its sign. r²SCAN has no unique form for spins that can tilt. On 60 random magnets with small cells, in the DFT code but with smearing, older PAW data and coarser k-meshes, the spin–orbit part in its multicollinear form, which we trust less, differed from the projected form's by a median of 21%, and had the other sign for 6."}, "notes": ["The anisotropy is for 0 K, and includes the dipolar energy. We haven't tested the orbital moments against measurements.", "The remaining notes are on the crystal's structure and ground state.", "A non-collinear magnetic order, of which none was calculated, may be lower.", "r²SCAN can give a metal moments that are too large, or that the real one lacks, and can choose the wrong order."], "caution": "The crystal's structure or ground state is in some doubt; see the notes after the results.", "structure": {"cell": {"a": 5.028, "c": 8.046}, "sites": [["Nb", "4f", "1/3", "2/3", 0.069], ["Mn", "2a", 0, 0, 0], ["Mn", "6h", 0.8282, 0.6564, 0.25]], "relaxed_in": "r²SCAN", "starting_structure": "a calculated one from the Materials Project"}, "values": {"anisotropy_constant_MJ_per_m3": 1.05, "anisotropy_energy_meV_per_magnetic_atom": 0.14, "easy_axis": "c", "direction_is_clear_of_the_k_point_error": true, "orbital_moments_μB": {"spins along c": {"Mn1": 0.004, "Mn2": 0.003}, "spins along [120]": {"Mn1": 0.004, "Mn2": 0.002}}}, "ground_state": {"method": "r²SCAN", "program": "dft", "energy_above_hull_meV_per_atom": 0, "magnetic_order": "antiferromagnetic"}, "notes_on_the_results": {"notes": ["In the calculated order, spins are opposed in 2/3 of the Mn2–Mn2 pairs at 2.44 Å and in all of the Mn1–Mn2 pairs at 2.51 Å. An element's sites are numbered as they come in the structure. The real crystal's pattern can be another.", "Spin–orbit coupling is added to the collinear state by second variation. In r²SCAN the spin moments within atomic spheres are Mn1 ±2.92, Mn2 ±2.99 μB.", "The easiest direction is c. Spins along [120] cost 0.144 meV per magnetic atom more, and along a, the hardest, 0.148. The barrier between the first two is K = 1.05 MJ/m³, to within about 0.04 from the k-points and how they are summed. The order has less symmetry than the crystal, and this is for the domain whose spins are reversed by the shortest step along [110] and kept by that along a.", "In meV per magnetic atom, the energy along [120] less that along c is made of +0.161 from spin–orbit coupling in second variation with smearing, +0.012 from removing the smearing and −0.029 from the dipolar fields between the atoms (without a sample's shape). Half the change in each element's spin–orbit energy is Nb +0.105, Mn +0.056. That splits what two elements cause together equally between them, and would add up to the first part if second order were exact.", "Orbital moments are means over a site's atoms, projected on orthogonalised (Löwdin) atomic orbitals, in second variation, and positive where parallel to the atom's spin.", "The dipolar part is summed over the spin density of the run without spin–orbit coupling. It leaves out each atom's field on itself, taking an atom to be all the points that lie nearest to it. With touching spheres as the atoms, it would be −0.027 meV per magnetic atom, in place of −0.029.", "In its projected form, r²SCAN sees the spin density only along the direction that is being tested, so a tilt of the spins away from that direction has no exchange field. Symmetry lets the spins cant when they lie along some of these directions. The projected form leaves out the energy of that canting, which can exceed the whole anisotropy, and reverse its sign.", "The finest k-mesh has 1,024 points. The directions' energies are summed on it by tetrahedra, which have no smearing but converge more slowly with the k-mesh. The density, the spin and orbital moments and the elements' shares have a Gaussian smearing of 0.1 eV. The PAW data and the cutoff, of 528 eV, are the defaults of the DFT code.", "The remaining notes are on the crystal's structure and ground state.", "In its magnetic order, a distortion strains the crystal by up to 1.3% and shifts atoms by up to 0.08 Å, which is averaged out in the structure that is given."]}, "run_times": {"this_property": ["r²SCAN single point (24 atoms, 128 k-points, spin-polarised): 26 s on 8 vCPUs (Intel Xeon).", "NumPy and SciPy, dipolar sum over the spin density: 7 s on 8 vCPUs (Intel Xeon).", "r²SCAN single point with force-theorem magnetic anisotropy, continued from the converged state (24 atoms, 128 k-points, 1,024-point k-mesh for the non-self-consistent bands, spin-polarised): 7.7 min on 8 vCPUs (Intel Xeon).", "Together these used 66 vCPU-minutes."]}}